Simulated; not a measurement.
{"formula": "ZnPtCl6", "space_group": "C2", "property": "band gap", "method": {"name": "HSE06, without phonons or spin–orbit coupling, but for the values that name the coupling", "program": "dft", "known_error": "We have no test on such crystals, and in our tests on nine compounds of Pd, Pt or Ir without moments, none an oxide, fluoride or chloride, HSE06 missed the measured gap by 0.3 eV on average, either way."}, "notes": ["If this gap lies between the filled and the empty d levels of Pt, excitations within that shell can absorb light far below it.", "HSE06's band edges were sought on its k-mesh, at points where the ground state's bands lie at or near their edges, and where its own levels pointed to a narrower gap. So a place that symmetry doesn't fix is usually taken from those bands, and is only rough.", "The change that spin–orbit coupling makes to the gap is from HSE06 made self-consistent with it.", "Coordinates of k are in the reciprocal axes of the conventional cell."], "structure": {"cell": {"a": 6.09, "b": 10.492, "c": 6.062, "beta": 108.92}, "sites": [["Zn", "2a", 0, 0, 0], ["Pt", "2a", 0, 0.3338, 0], ["Cl", "4c", 0.2228, 0.1744, 0.2363], ["Cl", "4c", 0.2392, 0.3385, 0.7685], ["Cl", "4c", 0.2385, 0.4885, 0.2349]], "relaxed_in": "r²SCAN+rVV10", "starting_structure": "a guess, made by putting other elements into another crystal's structure, and relaxing or resizing it with learned potentials"}, "values": {"band_gap_eV": 3.17, "gap_type": "indirect", "valence_top_at": "zone-boundary point k = (0.5, 0.5, −0.5)", "conduction_bottom_at": "zone-boundary point k = (0, 1, 0.5)", "least_direct_gap_eV": 3.35, "least_direct_gap_at": "near k = (0.45, 0, −0.44)", "band_gap_with_spin_orbit_eV": 3.2, "least_direct_gap_with_spin_orbit_eV": 3.37}, "ground_state": {"method": "r²SCAN+rVV10", "program": "dft", "energy_above_hull_meV_per_atom": 0, "band_gap_eV": 2.08, "band_gap_with_spin_orbit_eV": 2.1, "magnetic_order": "none"}, "run_times": {"this_property": ["HSE06 single point with band energies, 2 runs (8 atoms): 10 s (3×3×3 k-mesh, bands at 4 k-points) and 17 s (4×4×4 k-mesh, bands at 3 k-points) on 16 vCPUs (AMD EPYC).", "HSE06+SOC single point with band energies (8 atoms, 3×3×3 k-mesh, bands at 4 k-points): 60 s on 16 vCPUs (AMD EPYC).", "Together these used 23 vCPU-minutes."]}}